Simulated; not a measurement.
{"fragment": "cyclo[CH2CH2CH2CH2CH]", "formula": "C5H9", "face": "Ir(211)", "about": "Part of a network of reactions for the thermal atomic layer deposition of Ir on itself. The slab was cut from the crystal at rev-vdW-DF2's lattice (a = 3.859 Å), and is 8.5 Å thick, with its lowest 50% of atoms held. It has (111) terraces three atoms wide, between (100) steps. In rev-vdW-DF2's tests of this slab with Cl, CO and an adatom, a finer k-mesh than the energies' moved an energy of adsorption by up to 0.008 eV (0.4%), a wider cell (where the site was the same) by 0.009 eV (0.5%), and more held layers by 0.02 eV (1.2%), where the percentages are of those energies' mean size.", "method": "Plane-wave PAW DFT. rev-vdW-DF2 made the structures and vibrations, from starts that learned potentials proposed, and r²SCAN+rVV10, optB88-vdW and RPBE are single points on those structures. optB88-vdW is close kin to rev-vdW-DF2, so their agreement shows little, and RPBE has no dispersion, so it binds large fragments too weakly. A star marks what is adsorbed. Each fragment is alone in its cell on a clean face, where a film that grows is crowded and rough. Energies are electronic, with no zero-point energy unless they say so. The slab is Ir72, with its lowest 36 atoms held, in a cell of 1.09 nm² by 25 Å, with a dipole correction. Its k-mesh is 2×2 shifted for structures and 3×3 shifted for energies, which are extrapolated from a Gaussian smearing of 0.2 eV. Each energy had a search for lower electronic states. rev-vdW-DF2's also tested for a magnet, and the other methods have spin only where it found one. Free molecules and solids were relaxed in rev-vdW-DF2 too, in cells and meshes of their own, and each method has one cutoff for them and the slab. Atoms count as bonded within 1.22 times the sum of their covalent radii plus 0.1 Å, and hollows of different stacking aren't told apart. Wavenumbers are with the slab held still, so by the reduced mass the stretch of a bond to one of its atoms is too low, by up to about half where that atom is much the lighter.", "search": "The learned potential PET-MAD relaxed 112 starts, which were made by docking it at random sites. It then tried 96 changes to the lowest. Another learned potential relaxed 144 more starts. DFT relaxed 5 of the proposed structures.", "known_errors": ["Against 9 binding energies of H, O and small molecules on Ru, Rh and Ir, derived from measurements, the mean absolute error was 0.33 eV (29% of the mean size) in rev-vdW-DF2, 0.49 (43%) in r²SCAN+rVV10, 0.33 (29%) in optB88-vdW and 0.29 (25%) in RPBE. In rev-vdW-DF2, all of them were too strong. RPBE's error is mostly that of NH₃ and two alkanes, which it binds too weakly or not at all. In rev-vdW-DF2, 7 differences between them of over 0.2 eV (0.61 on average) were 25% off, and 100% had the right sign. So rev-vdW-DF2 missed our pass mark (0.2 eV and 25%, with differences under 50% off and 85% right in sign). Trends between faces are barely tested. No measured case had a halogen, a precursor or a large ligand, or was on Mo or a compound.", "A random 75 early fragments were searched again, about three times as hard and from another seed. In rev-vdW-DF2 that found a state over 0.1 eV lower (3% of a mean formation energy) in 6 of them, by at most 0.8 eV. The larger ones among them had had about 50 to 65 starts on PET-MAD, where later ones have 112."], "first_starts_that_became_something_else_on_PET-MAD": {"cyclo[CH2CH2CH2CHCH]* + H*": 2}, "formation_energy_eV": {"reaction": "5 CH4(g) → cyclo[CH2CH2CH2CH2CH]* + 5.5 H2(g)", "rev-vdW-DF2": 2.74, "r²SCAN+rVV10": 2.89, "optB88-vdW": 2.86, "RPBE": 4.54, "range": "1.80 eV, 55% of their mean size (0.15 eV without RPBE)", "signs": "agree"}, "in_rev-vdW-DF2": {"bonded": "C to 2 Ir; H to 1 Ir (×2); C to 1 Ir", "bonds_to_the_slab_Å": {"C1–Ir(s)": [2.17, 2.26], "H2–Ir(s)": [1.88], "C3–Ir(s)": [2.33], "H4–Ir(s)": [1.8]}, "own_bonds_Å": {"C1–H2": 1.19, "C1–C3": 1.51, "C3–H4": 1.24, "C3–C6": 1.53, "C6–C9": 1.53, "C1–C12": 1.53, "C9–C12": 1.53}, "bader_charge_e": 0.01, "bader_charges_e": {"C1": -0.21, "C3": -0.05, "C6": 0.05, "C9": 0.03, "C12": 0.04}, "work_function_eV": {"clean": 5.53, "with_it": 4.47}, "d_band_centre_of_the_bonded_atoms_when_clean_eV": -1.9, "largest_move_of_a_slab_atom_Å": 0.1, "wavenumbers_cm-1": "55 75 104 156 213 252 293 371 557 617 729 835 836 857 874 892 943 1003 1020 1051 1094 1121 1146 1203 1214 1260 1275 1294 1299 1408 1426 1434 1545 1755 2092 2906 2927 2936 2954 2997 3004 3007", "poses_and_their_eV_above_it_on_the_structures_mesh": [["C to 2 Ir; H to 1 Ir (×2); C to 1 Ir", 0.0], ["C to 1 Ir (×2); H to 1 Ir", 0.02], ["C to 1 Ir; H to 1 Ir", 0.03], ["C to 1 Ir; H to 1 Ir", 0.05]], "structure_Å": "C1 0.00 0.00 1.69; H2 -1.14 0.27 1.89; C3 0.31 -1.30 2.39; H4 0.78 -2.18 1.65; H5 -0.57 -1.86 2.76; C6 1.44 -1.01 3.38; H7 2.13 -1.86 3.52; H8 0.97 -0.79 4.36; C9 2.12 0.25 2.82; H10 2.80 -0.03 2.00; H11 2.70 0.80 3.57; C12 0.94 1.06 2.25; H13 0.42 1.61 3.06; H14 1.25 1.80 1.50; Ir(s) -1.48 0.47 0.05; Ir(s) 0.68 -1.29 0.09"}, "run_times": ["a search for a fragment's poses with the learned potential PET-MAD (86 atoms): 615 s on 16 vCPUs (AMD EPYC).", "relaxations with a learned potential, and not DFT (86 atoms): 20 s on one shared H100.", "rev-vdW-DF2 relaxation of a slab, 6 runs (72 to 86 atoms): 37 to 1,040 s each on 16 vCPUs (AMD EPYC, Intel Xeon).", "rev-vdW-DF2 single point on a slab, with a search for lower electronic states, 4 runs (72 to 86 atoms): 23 to 537 s each on 16 vCPUs (AMD EPYC, Intel Xeon).", "r²SCAN+rVV10 single point on a slab, with a search for lower electronic states, 2 runs (72 to 86 atoms): 120 to 222 s each on 16 vCPUs (AMD EPYC).", "optB88-vdW single point on a slab, with a search for lower electronic states, 2 runs (72 to 86 atoms): 48 to 90 s each on 16 vCPUs (AMD EPYC).", "RPBE single point on a slab, with a search for lower electronic states, 2 runs (72 to 86 atoms): 37 to 86 s each on 16 vCPUs (AMD EPYC, Intel Xeon).", "rev-vdW-DF2 force constants of an adsorbate by finite differences in the DFT code, 3 runs (86 atoms): 402 to 571 s each on 16 vCPUs (AMD EPYC)."]}